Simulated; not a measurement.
{"formula": "InP", "crystal": "InP", "space_group": "F-43m", "property": "how much a point defect lowers the lattice thermal conductivity", "of": {"defect": "W on In's site", "site": "4a (0, 0, 0)", "charge": 1, "unpaired_electrons": 2, "guest's_distance_from_that_site_in_r²SCAN_Å": 0.01, "masses_amu": {"W": 183.8, "In": 114.8}, "1e20_per_cm3_as_percent_of_the_atoms": 0.26}, "series": ["Defects on In's site in InP, at a charge of +1, as scatterers of heat", "W on In's site in InP, at each charge, as a scatterer of heat", "W on In's site in different crystals, at a charge of +1, as a scatterer of heat"], "method": {"programs": "VASP 6.6.1 for the forces, phono3py 4.13 for three-phonon scattering and the Boltzmann equation, FourPhonon 1.3 for four-phonon scattering, and our own scripts for the sum over the three lowest branches, isotope scattering (by Tamura's formula), relaxations, force constants and T-matrix", "steps": ["The defect's spin and starting structure were taken from a separate search of ours in VASP, among several structures. By that search's energies in r²SCAN+rVV10, set against HSE06's band edges, this is its stable charge for Fermi levels from 0.03 to 1.15 eV above the valence-band top, in a gap of 1.42 eV.", "It was relaxed in r²SCAN in supercells of 64 and 216 sites, and from r²SCAN's structure in HSE06 and in PBEsol in 64, each at that method's own lattice constants, in a uniform background charge, with its spin held. Since one k-point can distort a defect in the small supercell, r²SCAN relaxed it there with 4 symmetric ones, and the force that one alone then leaves was taken out of the other two methods' relaxations. Its distances and stretching constants are given for the large supercell in r²SCAN, and for the small one in the other two. ", "In each of those, force constants were calculated for the guest and its first neighbours, and for any far-moved or spin-bearing atoms and their neighbours, by moves of ±0.02 Å, with symmetry used for equivalent atoms. In r²SCAN's small supercell that was done for the nearest 17 atoms, out to about the second neighbours, and every method takes the outer ones' part from there. HSE06 and PBEsol take the change from the small supercell to the large one from r²SCAN. Further out, to about 12 Å, the change in the force constants comes from the defect's strain and the pure crystal's third-order constants.", "Each phonon's rate of scattering is the T-matrix's, which holds to all orders for one defect in an endless crystal (after Mingo and others, 2010). It's averaged over the defect's orientations, multiplied by the concentration, and added to the phonon's other rates. A rate that is given for a frequency is a weighted mean over the phonons within about 12% of it, each scaled to it as the fourth power (or within about 20% and as the square, for the pure crystal's). So near a sharp resonance it can be far from the rate at that very frequency. Mass and bonds interfere, so their separate parts don't add up to the whole. A resonance here is a frequency at which one scattering channel's phase shift rises through an odd multiple of π/2, where that channel scatters as strongly as it can. It may be sharp or very broad, and is counted only if the shift goes on by at least 0.1π before it falls back. The shifts are found with the crystal's spectrum smoothed over about 0.2% of its highest frequency, so a resonance that needs a sharper feature of that spectrum, such as a flat band's edge, isn't counted. In 200 tests on coarser grids of frequencies and wavevectors, 96% gave the same result within 3%. In the others the lowest resonance moved by up to 60%, or was found on only one grid.", "The pure crystal was relaxed in each method, at 0 K and with no thermal expansion. HSE06's was relaxed in r²SCAN with the hybrid's change in the forces and stress added, as found in a supercell of 64 atoms.", "Its harmonic force constants come from moving each atom by ±0.02 Å, in r²SCAN in a supercell of 216 atoms. HSE06's and PBEsol's are those, plus the method's own difference from r²SCAN in 64 atoms. Each supercell has one k-point, away from Γ, and a cutoff of 420 eV. The host's In has its d shell in the PAW core. The dipoles' long-range part has VASP's Born charges in PBEsol, and the electronic permittivity in r²SCAN from our DFT code. It's multiplied by 1.01 in HSE06 and 0.87 in PBEsol, as fitted to their distant force constants.", "Its third- and fourth-order constants were fitted to the forces in small, randomly shaken supercells, in r²SCAN and in PBEsol. HSE06 has no fit of its own. It takes r²SCAN's, with the third order multiplied by 1.04, the ratio of the two methods' cubic forces in one shaken supercell.", "The conductivity is the lattice's alone, with three-phonon, four-phonon and natural isotope scattering, and is a mean over directions unless one is named. Relaxation times were summed over a mesh of 29,791 wavevectors, except in the three lowest branches, which our own script summed over 6,000 distinct ones that crowd towards Γ. There the three- and four-phonon rates are interpolated, with the three-phonon ones near Γ calculated on meshes two and four times as fine. For longer waves than were calculated, both are taken to fall as the square of the frequency. What the full solution of the Boltzmann equation adds to the relaxation times' result was taken from a mesh of 9,261 wavevectors, and the tunnelling between branches was added."], "known_error": "This method missed our pass mark against measurements at 300 K. For 11 impurities that give few free carriers, r²SCAN's added thermal resistivity is typically off by a factor of 1.6, either way, where the mark was 1.5. The worst three are off by 2.5 to 3, and the conductivity itself typically by 22%. Of 21 pairs of their samples that differ clearly, 15 are in the right order. A twelfth impurity gave no result. It's much worse for dopants that give free carriers. For five in Si, 3C-SiC and GaN, the measured added resistivity is typically four times r²SCAN's, and can be far more, probably because the carriers' own scattering is left out. So these values aren't those of a crystal with that many free carriers. The change in the force constants is cut off beyond the nearest atoms, in every method alike. Against r²SCAN's own forces for a frozen sound wave, on ten dopants, that put the bonds' part of the scattering off by about 10% in the middle of the acoustic band, and by a typical factor of 1.5 (2.7 at worst) at the lowest frequencies tested, either way. Against published calculations of 12 defects, r²SCAN's added resistivity is within 40% for nine. For three shallow dopants it's about two to four times smaller than theirs, which we haven't explained."}, "results": {"r²SCAN": {"mean_conductivity_at_300_K_without_free_carriers_W_per_m_K": {"pure": 63.4, "1e17 per cm³": 63.4, "1e18 per cm³": 62.7, "1e19 per cm³": 57.1, "1e20 per cm³": 35.3, "1e21 per cm³": 14.9}, "defects_per_cm3_that_lower_it_by": {"a tenth": 1e+19, "half": 1.4e+20}, "with_1e20_defects_per_cm3": {"fall_at_300_K_percent": 44, "added_thermal_resistivity_at_300_K_m_K_per_kW": 13, "conductivity_at_300_K_with_part_of_the_scattering_W_per_m_K": {"the change of mass alone": 34.1, "the change of the bonds alone": 37.0}, "other_conductivities_W_per_m_K": {"at 200 K": {"pure": 114, "with_defects": 50.2}, "at 400 K": {"pure": 41.8, "with_defects": 27.1}, "at 600 K": {"pure": 23.1, "with_defects": 17.8}, "with boundaries that limit free paths to 20 nm, at 300 K": {"pure": 5.05, "with_defects": 4.16}, "with boundaries that limit free paths to 100 nm, at 300 K": {"pure": 14.2, "with_defects": 10.1}, "with boundaries that limit free paths to 1000 nm, at 300 K": {"pure": 36.9, "with_defects": 21.8}}, "below_which_half_of_the_heat_is_carried_by_relaxation_times_at_300_K": {"frequency_THz": {"pure": 1.5}, "free_path_nm": {"pure": 620}}, "mean_scattering_rates_of_phonons_at_300_K_per_ns": {"0.5 THz": {"by_the_defects": 0.024, "by_their_mass_alone": 0.02, "by_their_bonds_alone": 0.0078, "in_the_pure_crystal": 1.2}, "1 THz": {"by_the_defects": 0.53, "by_their_mass_alone": 0.6, "by_their_bonds_alone": 0.34, "in_the_pure_crystal": 5.0}, "1.5 THz": {"by_the_defects": 6.0, "by_their_mass_alone": 15, "by_their_bonds_alone": 6.0, "in_the_pure_crystal": 5.9}, "2 THz": {"by_the_defects": 25, "by_their_mass_alone": 21, "by_their_bonds_alone": 30, "in_the_pure_crystal": 20}}}, "lowest_resonance": "none up to 3.2 THz, below which over 90% of the pure crystal's heat is carried", "the_guest's_neighbours": [{"to": "4 P", "distance_Å": 2.37, "stretching_constant_eV_per_Å2": 9.5}], "In's_neighbours_in_the_pure_crystal": [{"to": "4 P", "distance_Å": 2.58, "stretching_constant_eV_per_Å2": 5.6}], "principal_stiffnesses_against_moving_that_atom_alone_eV_per_Å2": {"W": [18.0, 18.0, 18.0], "In in the pure crystal": [9.1, 9.1, 9.1]}}, "HSE06": {"mean_conductivity_at_300_K_without_free_carriers_W_per_m_K": {"pure": 70.2, "1e17 per cm³": 70.1, "1e18 per cm³": 69.4, "1e19 per cm³": 63.2, "1e20 per cm³": 38.9, "1e21 per cm³": 15.9}, "defects_per_cm3_that_lower_it_by": {"a tenth": 1e+19, "half": 1.3e+20}, "with_1e20_defects_per_cm3": {"fall_at_300_K_percent": 45, "added_thermal_resistivity_at_300_K_m_K_per_kW": 11, "conductivity_at_300_K_with_part_of_the_scattering_W_per_m_K": {"the change of mass alone": 37.3, "the change of the bonds alone": 41.2}, "other_conductivities_W_per_m_K": {"at 200 K": {"pure": 124, "with_defects": 54.9}, "at 400 K": {"pure": 46.4, "with_defects": 29.9}, "at 600 K": {"pure": 26.5, "with_defects": 20.0}, "with boundaries that limit free paths to 20 nm, at 300 K": {"pure": 5.17, "with_defects": 4.32}, "with boundaries that limit free paths to 100 nm, at 300 K": {"pure": 14.8, "with_defects": 10.7}, "with boundaries that limit free paths to 1000 nm, at 300 K": {"pure": 39.8, "with_defects": 23.7}}, "below_which_half_of_the_heat_is_carried_by_relaxation_times_at_300_K": {"frequency_THz": {"pure": 1.6}, "free_path_nm": {"pure": 690}}, "mean_scattering_rates_of_phonons_at_300_K_per_ns": {"0.5 THz": {"by_the_defects": 0.022, "by_their_mass_alone": 0.018, "by_their_bonds_alone": 0.0076, "in_the_pure_crystal": 1.1}, "1 THz": {"by_the_defects": 0.47, "by_their_mass_alone": 0.5, "by_their_bonds_alone": 0.28, "in_the_pure_crystal": 4.9}, "1.5 THz": {"by_the_defects": 4.4, "by_their_mass_alone": 10, "by_their_bonds_alone": 3.9, "in_the_pure_crystal": 4.6}, "2 THz": {"by_the_defects": 18, "by_their_mass_alone": 25, "by_their_bonds_alone": 23, "in_the_pure_crystal": 17}}}, "lowest_resonance": "none up to 3.5 THz, below which over 90% of the pure crystal's heat is carried", "the_guest's_neighbours": [{"to": "4 P", "distance_Å": 2.38, "stretching_constant_eV_per_Å2": 9.4}], "In's_neighbours_in_the_pure_crystal": [{"to": "4 P", "distance_Å": 2.56, "stretching_constant_eV_per_Å2": 5.8}], "principal_stiffnesses_against_moving_that_atom_alone_eV_per_Å2": {"W": [17.9, 17.9, 17.9], "In in the pure crystal": [9.4, 9.4, 9.4]}}, "PBEsol": {"mean_conductivity_at_300_K_without_free_carriers_W_per_m_K": {"pure": 52.4, "1e17 per cm³": 52.4, "1e18 per cm³": 51.7, "1e19 per cm³": 46.4, "1e20 per cm³": 28.2, "1e21 per cm³": 12.7}, "defects_per_cm3_that_lower_it_by": {"a tenth": 8.4e+18, "half": 1.3e+20}, "with_1e20_defects_per_cm3": {"fall_at_300_K_percent": 46, "added_thermal_resistivity_at_300_K_m_K_per_kW": 16, "conductivity_at_300_K_with_part_of_the_scattering_W_per_m_K": {"the change of mass alone": 29.8, "the change of the bonds alone": 29.4}, "other_conductivities_W_per_m_K": {"at 200 K": {"pure": 97.6, "with_defects": 40.8}, "at 400 K": {"pure": 34.2, "with_defects": 21.6}, "at 600 K": {"pure": 18.5, "with_defects": 14.1}, "with boundaries that limit free paths to 20 nm, at 300 K": {"pure": 4.65, "with_defects": 3.7}, "with boundaries that limit free paths to 100 nm, at 300 K": {"pure": 12.4, "with_defects": 8.33}, "with boundaries that limit free paths to 1000 nm, at 300 K": {"pure": 30.6, "with_defects": 17.1}}, "below_which_half_of_the_heat_is_carried_by_relaxation_times_at_300_K": {"frequency_THz": {"pure": 1.4}, "free_path_nm": {"pure": 630}}, "mean_scattering_rates_of_phonons_at_300_K_per_ns": {"0.5 THz": {"by_the_defects": 0.032, "by_their_mass_alone": 0.024, "by_their_bonds_alone": 0.014, "in_the_pure_crystal": 1.5}, "1 THz": {"by_the_defects": 0.94, "by_their_mass_alone": 0.81, "by_their_bonds_alone": 0.74, "in_the_pure_crystal": 4.5}, "1.5 THz": {"by_the_defects": 14, "by_their_mass_alone": 22, "by_their_bonds_alone": 14, "in_the_pure_crystal": 9.6}, "2 THz": {"by_the_defects": 43, "by_their_mass_alone": 14, "by_their_bonds_alone": 48, "in_the_pure_crystal": 27}}}, "lowest_resonance": "none up to 2.9 THz, below which over 90% of the pure crystal's heat is carried", "the_guest's_neighbours": [{"to": "4 P", "distance_Å": 2.35, "stretching_constant_eV_per_Å2": 10.2}], "In's_neighbours_in_the_pure_crystal": [{"to": "4 P", "distance_Å": 2.57, "stretching_constant_eV_per_Å2": 5.6}], "principal_stiffnesses_against_moving_that_atom_alone_eV_per_Å2": {"W": [18.9, 18.9, 18.9], "In in the pure crystal": [8.9, 8.9, 8.9]}}}, "agreement": "At 300 K, 1e20 of these defects per cm³ lower the mean conductivity by 44% in r²SCAN, 45% in HSE06 and 46% in PBEsol. So the methods roughly agree on the added resistivity, whose largest value is 1.43 times the smallest. Beside that of the In that it replaces, the guest's mean stiffness is 97% higher in r²SCAN, 92% higher in HSE06 and 113% higher in PBEsol. In every method the changes of mass and of the bonds scatter about equally. None of them has a resonance in the range that was searched.", "structure": {"host": {"cell_in_Å": {"r²SCAN": {"a": 5.947}, "HSE06": {"a": 5.922}, "PBEsol": {"a": 5.932}}, "sites_in_r²SCAN": [["In", "4a", 0.0, 0.0, 0.0], ["P", "4c", 0.25, 0.25, 0.25]], "starting_structure": "a measured one from the Crystallography Open Database"}, "the_guest's_place_in_r²SCAN_as_fractions_of_the_cell": [0.001, 0.001, 0.999], "nearby_atoms_in_r²SCAN_in_Å_from_the_guest_with_x_along_a_and_y_in_the_plane_of_a_and_b": [["W", 0.0, 0.0, 0.0], ["P", 1.37, 1.37, 1.38], ["P", -1.37, -1.37, 1.37], ["P", -1.38, 1.37, -1.37], ["P", 1.37, -1.38, -1.37], ["In", 2.95, 2.95, -0.02], ["In", -2.96, -0.03, -2.95], ["In", 0.02, 2.95, -2.95], ["In", 2.95, -0.03, 2.96], ["In", 2.95, -2.96, 0.03], ["In", -0.03, -2.96, -2.95], ["In", 2.95, 0.02, -2.95], ["In", -2.96, 2.95, 0.03], ["In", -0.03, 2.95, 2.96], ["In", -2.96, -2.96, -0.02], ["In", 0.02, -2.96, 2.96], ["In", -2.96, 0.02, 2.96]]}, "notes": {"on all the methods": ["These values are for this defect alone, spread at random, with no clusters or precipitates. The higher concentrations may be far more than the crystal can dissolve.", "A charged defect comes with free carriers or with other defects that balance its charge, and their own scattering is left out, as is any heat that carriers conduct. For a shallow dopant, the free carriers can scatter more than the dopant does.", "The charge's pull on the ions is included only within the supercell. In 16 tests in r²SCAN, carrying it on to 11 Å by Coulomb's law typically raised the added resistivity by about 10% (from −4 to +21%), so it's probably a little low here, unless other charges screen that pull. The rates at the lowest frequencies typically rose by half, and at most nearly threefold, while some others fell. In 56 more tests it moved the lowest resonance by over 10% in about a tenth, and at most by a factor of two.", "Scattering by the defect's spin, or by its hopping between equivalent distortions, is left out.", "Spin–orbit coupling is left out.", "In r²SCAN, the added resistivity at 1e20 per cm³ changes by 1.5% without the finest mesh of wavevectors, by relaxation times, and by 7.9% if the second neighbours' own force constants come from the strain alone.", "The pure crystal's own force constants and scattering rates were calculated once beforehand, in 161 core-hours, which the runs below leave out.", "VASP prints its BRMIX warning once in a charged cell's first, rough run, since that starts from neutral atoms' density. That one is harmless."]}, "run_times": ["r²SCAN relaxation in VASP, 2 runs (64 to 216 atoms): 749 to 1,832 s each on 32 vCPUs (AMD EPYC).", "r²SCAN relaxation in VASP (64 atoms): 124 s on 16 vCPUs (AMD EPYC).", "r²SCAN force constants in VASP (64 atoms): 1,300 s on 16 vCPUs (AMD EPYC).", "the change in the force constants, and the supercell's stability, 4 runs: 1 to 2 s each on 4 vCPUs (AMD EPYC, Intel Xeon).", "r²SCAN force constants in VASP, 2 runs (216 atoms): 1,965 to 2,350 s each on 32 vCPUs (AMD EPYC, Intel Xeon).", "the change in the force constants, matched between the supercells, 3 runs: 1 to 2 s each on 4 vCPUs (Intel Xeon).", "the T-matrix, and the Boltzmann equation in phono3py, 3 runs: 288 to 398 s each on 16 vCPUs (AMD EPYC, Intel Xeon).", "the scattering's phase shifts, for any resonances, 3 runs: 75 to 110 s each on 16 vCPUs (AMD EPYC, Intel Xeon).", "HSE06 relaxation in VASP (64 atoms): 519 s on 32 vCPUs (Intel Xeon).", "HSE06 single point, with the orbitals' phases, in VASP (64 atoms): 270 s on 32 vCPUs (Intel Xeon).", "HSE06 force constants in VASP (64 atoms): 1,849 s on 32 vCPUs (Intel Xeon).", "PBEsol relaxation in VASP (64 atoms): 331 s on 16 vCPUs (AMD EPYC).", "PBEsol force constants in VASP (64 atoms): 403 s on 16 vCPUs (AMD EPYC)."]}